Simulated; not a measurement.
{"title": "Selective deposition: RuO₄ [ruthenium tetroxide] on a layer of the inhibitor thiophene on bare TiN(100)", "layer": {"each_molecule_binds_by": "thiophene → C₄H₃S* + ½ H₂", "molecules_in_the_full_cell": 7, "molecules_per_nm2": 3.9, "note": "The layer is taken as given here, whether or not it would form and last at a process's temperature."}, "notation": "A star marks what is bound to the surface, and an inhibitor's group is written as its formula in square brackets.", "series": [{"series": "Selective deposition: RuO₄ [ruthenium tetroxide] on a layer of thiophene on each surface", "what_changes": "the surface"}, {"series": "Selective deposition: each precursor on a layer of thiophene on bare TiN(100)", "what_changes": "the precursor"}, {"series": "Selective deposition: RuO₄ [ruthenium tetroxide] on a layer of each inhibitor on bare TiN(100)", "what_changes": "the inhibitor"}], "method": {"slab": "The slab was cut from the bulk crystal, with 4 atomic layers. The lowest 2 are held at the bulk's places. Its pattern was then repeated in a wider cell. Learned potentials proposed the layer's packing. For this record DFT relaxed all but the 80 held atoms of the slab's 216 (Ti₈₀C₂₈H₂₁N₈₀S₇), in a periodic cell of 13.36 by 13.36 Å at 90° (1.78 nm²) that is 25 Å high. Those atoms and that height are the full layer's.", "dft": "Plane-wave PAW DFT, with a cutoff of 540 eV (around which the plane waves fade out), a 2×2 mesh of k-points shifted from Γ by 0.5 and 0.5 of a step, Gaussian smearing of 0.2 eV and a dipole correction. Each gas is one molecule in a box, at the same cutoff. Structures were converged on r²SCAN+rVV10's own forces, to 0.05 eV/Å, or at worst 0.1, unless a doubt says otherwise, by our optimiser, in which a learned potential only chooses the next point. Each energy is then a single point with a search for lower electronic states, magnetic ones included. The values in optB88-vdW and rev-vdW-DF2 are such single points on r²SCAN+rVV10's structures, and not those methods' own minima or saddles.", "search": "The structures were proposed by the potential PET-MAD (PET-MAD-S 1.6, learned from r²SCAN without spin), with D3(BJ) added. For binding, the whole precursor was dropped on the layer from up to 24 starts, and the lowest were briefly annealed with the layer. A reaction's own start counts as bound too, unless the potential's way in to it has a hump that would hinder it. A lower start behind such a hump is noted, or listed as a reaction if it binds by over 1.8 eV. Each search's energies count from the lowest, in DFT, of a few forms of the layer alone, among them any lower one that it had itself made. These reactions were searched, unless a note says otherwise: the sort that is fastest on the clean face and up to two others, at the roomiest places that the layer leaves, and the likeliest of a few sorts of attack on the inhibitor. For each, the precursor was lowered into the layer from up to 24 starts, held with its bonds half made, and annealed. The lowest structures were climbed to saddles, or scanned along those bonds. Where the top was low, the precursor was also drawn back out by stages, to look for a higher point on its way in. DFT then converged the best path's top and its products, but didn't follow the path between them. A saddle has a negative curvature in DFT along the reacting bonds, and may have soft unstable motions besides. Where none was reached, the top is a structure that springs held, without the springs' energy, which can lie above or below the true saddle. Where the way in has a top too, the values are for the one whose free energy at 500 K is estimated to be higher, and each rate takes whichever is higher by its own method and temperature. A second learned potential also annealed some of the best structures, and its structure is used where DFT found that clearly lower. A lower pose or path, or another reaction altogether, may exist.", "warnings": "The optimiser's points go through the program's interface for dynamics, which can warn of a trajectory's energy whenever the search jumps to an unrelated structure. A real change of electronic state at a given structure shows against its single point, and is then listed as a doubt.", "states": "All of these are r²SCAN+rVV10's, unless a key names another method. An atom's number is its place in the cell, and a bonded neighbour is any atom within about 1.3 times the sum of the covalent radii, which at a saddle can be a mere contact. Energies count from the surface before the step, with any arriving gas far away. Atoms' moments are Hirshfeld's. The dipole is the whole cell's, and is positive where its positive end is on top. The room above a site is the mean distance to the inhibitors' nearest heavy atom from points 1.5, 3 and 4.5 Å above it, each counted up to 6 Å. Positions are those of the precursor and the atoms that hold it, with the vacuum along +z.", "rates": "Rates are by transition-state theory, from each named method's energies on r²SCAN+rVV10's structures, with a value for each temperature. The spread is the range of the methods' logarithms. rev-vdW-DF2 and optB88-vdW are close kin, so their agreement shows little. Gases are ideal, with their translation, rigid rotation, symmetry number and spin. Vibrations from the clean face are r²SCAN+rVV10's harmonic ones for the same sort of state without the inhibitor, so they leave out any entropy that crowding takes. Estimated vibrations come from a rule of ours, which turns a gas's rigid motions into soft vibrations and is fitted to calculated ones, so their prefactors are only typical ones. On 919 calculated states, most of them outside that fit, it misses the free energy's thermal part by 12% on average (about 13-fold in a rate at 280 °C), and by far more with bulky ligands, so it's shifted to match a like calculated state where there is one. Every site is taken to cover 0.2 nm², to match the calculated one, to ignore its neighbours and to trap each molecule that strikes it while it's empty. Desorption follows from that by detailed balance. “At once” marks a constant over kT/h, about 10¹³ s⁻¹, where this theory fails and no spread is given. A reaction's rate is how fast an unreacted site is converted for good, if that were its only reaction. A product can fall back until its by-product leaves, or until a further step uses it up, which is assumed to take a second. Only the time that a site spends unreacted is counted, so a rate can exceed that step's. A reaction with no barrier, whose product lies below the bound molecule, is taken straight from the gas, with no wait as that molecule, so its rate is an upper limit. The rate includes the wait for a molecule, so it can't exceed the collisions, and methods that all reach that limit may still differ on the barrier. Tunnelling, other conformers and a weakly bound molecule's free gliding are left out, so the spread isn't the whole error. These are single steps on an ideal face, and not rates of growth."}, "known_errors": ["This method's transition states missed our check against measurements: r²SCAN+rVV10 put 18 of 19, mostly of small molecules on silicon and metals, lower against the gas than experiments do, and was off by 0.38 eV on average (76% of their mean size, or 3.7 decades in a rate at 250 °C), and rev-vdW-DF2 by 0.30 eV (59%). A second check judged r²SCAN+rVV10's mean errors by pass marks that we fixed beforehand. Its measurements are mostly of small molecules, and its desorptions mostly of weakly bound ones, near 200 K. The 55 free-energy barriers to desorption from metals were 22% off, mostly too high, which passes, but is no better than guessing one value for all (rev-vdW-DF2 was 30% off, mostly too low, and misses). Without Au and Ag r²SCAN+rVV10's error is 32%, which would miss. The 31 on bare oxides and graphite were 18% off, which passes (rev-vdW-DF2 was 29% off, and misses). The 20 prefactors of desorption were 1.5 decades off, mostly too high, which only just passes, but is no better than guessing one value for all. The 16 free-energy barriers to a first reaction on metals were 26% off, mostly too low, which misses (rev-vdW-DF2 was 26% off, mostly too low, and misses). The 14 free-energy barriers to a layer's decomposition on metals were 51% off, mostly too high, which misses, and is no better than guessing one value for all (rev-vdW-DF2 was 50% off, and misses). The worst was four times too high, in a perfect layer that left its fragments no free site, and 3 more layers gave no value. The 10 chances that a precursor reacts at a collision were 4.2 decades off, too high in 8, which misses, and is no better than guessing one value for all (rev-vdW-DF2 was 4.0 decades off, too high in 8, and misses). About half of those references are our estimates from the dose that saturates a face, whereas the calculation is for its best site. The 12 chances that H₂ or CH₄ reacts at a collision with a metal were 1.6 decades off, too high in 12, which passes (rev-vdW-DF2 was 1.0 decades off, too high in 10, and passes). The 43 full layers' densities were 27% off, which misses. On metals the outcome was right for 42 of 43 molecules that react on heating, and 18 of 27 that leave whole, which misses. Another 5 of its slowest cases hadn't ended. No rate was checked for a precursor of Mo, Ru or Hf, on a native oxide, or for any precursor on a layer.", "The layer is one packing in a small periodic cell, on an ideal slab, and a missing molecule repeats in every cell. A real layer has a range of gaps, and boundaries and dirt, and can spread aside to make room. A co-reactant can also change it, as by hydrolysing a silane's remaining ligands. So these numbers don't say whether a real film grows. No barrier in a layer has been checked against a measurement.", "Forty cases on layers were searched again, from another seed and with twice the effort. In r²SCAN+rVV10, 76 bound states moved by 0.06 eV on average (5% of the binding), and three were lower by 0.2 to 0.9 eV. 126 reactions' tops moved by 0.15 eV (13% of their mean distance from the gas's level): 12 were lower by 0.2 to 1.3 eV, and 14 higher by 0.2 to 1.0. So the fastest rate at 250 °C moved over a hundredfold on 17 of 75 faces. Both searches share their potentials and their rules for sites, and can miss the same path.", "Outside the rates, energies are electronic ones, extrapolated to no smearing, with no zero-point, thermal or entropy terms and no spin–orbit coupling. They hold for this slab and coverage, and the slab's size wasn't varied for this case.", "These are calculated steps on ideal slabs, and no forecast of whether or where a film grows, even where the methods agree. A rule that we built on such steps called 22 of 50 published cases of selective deposition rightly (44%), where always saying “no selectivity” gets 25."], "on_the_full_layer": {"doubts": ["Some of these results are doubtful; see the notes after them."], "the_layer_alone": {"room_above_the_roomiest_site_Å": 2.9, "work_function_eV": 3.71, "dipole_e_Å": -1.19}, "binding": {"value": {"quantity": "adsorption energy of the whole precursor, which is negative where it binds", "eV": {"r²SCAN+rVV10": -4.23, "optB88-vdW": -3.61, "rev-vdW-DF2": -3.28}, "agreement": "The slab's 3 methods with dispersion agree on the sign, and span 0.95 eV, or 22% of r²SCAN+rVV10's value."}, "held_by": "bonding of its O to the face's Ti", "shortest_distances_Å": {"its O to the face's Ti": 1.76}, "height_of_its_Ru_above_the_undisturbed_layer's_highest_heavy_atom_Å": -1.1, "bader_charge_of_the_bound_molecule_e": -1.57, "notes": ["optB88-vdW's values are less sure, since the program warned of the layer alone (density in vacuum).", "rev-vdW-DF2's values are less sure, since the program warned of the layer alone (density in vacuum)."]}, "reactions": [{"sort": "scission of its Ru–O bond", "equation": "RuO₄ → RuO₃* + O*", "outcome": "Its products didn't keep their bonds as DFT relaxed them."}], "not_searched": ["No further reaction was searched, since in the learned potential the precursor reacts freely with the face itself."], "note_on_the_rates": "The bound precursor hardly leaves at these temperatures, so its metal is taken up however slowly it then reacts.", "rates": {"celsius": [150, 250, 350], "gas_pressure_Pa": 10, "log10_collisions_with_a_site_per_second": [4.3, 4.3, 4.2], "the_whole_molecule": {"vibrations": "estimated", "entropy_of_adsorption_J_per_mol_K_at_250_C_and_1_bar": -187, "desorption": {"log10_prefactor_per_second_at_250_C": 17.8, "arrhenius_activation_energy_eV_at_250_C": {"r²SCAN+rVV10": 4.2, "rev-vdW-DF2": 3.25, "optB88-vdW": 3.58}, "log10_rate_constant_per_second": {"r²SCAN+rVV10": [-32.3, -22.7, -16.2], "rev-vdW-DF2": [-21.0, -13.5, -8.5], "optB88-vdW": [-24.9, -16.7, -11.2], "spread": [11.3, 9.2, 7.7]}}, "log10_share_of_sites_taken_if_it_did_not_react": {"r²SCAN+rVV10": [0.0, 0.0, 0.0], "rev-vdW-DF2": [0.0, 0.0, 0.0], "optB88-vdW": [0.0, 0.0, 0.0], "spread": [0.0, 0.0, 0.0]}}}, "notes_on_the_results": {"doubts": ["The program warned of the electronic state or energy of the layer alone (density in vacuum).", "No reaction with lasting products was found, which doesn't show that there is none."]}}, "on_the_layer_with_one_molecule_missing": {"doubts": ["Some of these results are doubtful; see the notes after them."], "the_layer_alone": {"room_above_the_roomiest_site_Å": 3.1, "work_function_eV": 3.66, "dipole_e_Å": -1.14}, "binding": {"value": {"quantity": "adsorption energy of the whole precursor, which is negative where it binds", "eV": {"r²SCAN+rVV10": -4.86, "optB88-vdW": -4.39, "rev-vdW-DF2": -3.99}, "agreement": "The slab's 3 methods with dispersion agree on the sign, and span 0.87 eV, or 18% of r²SCAN+rVV10's value."}, "held_by": "bonding of its O to the face's Ti", "shortest_distances_Å": {"its O to the face's Ti": 1.76}, "height_of_its_Ru_above_the_undisturbed_layer's_highest_heavy_atom_Å": -1.1, "bader_charge_of_the_bound_molecule_e": -1.53, "notes": ["rev-vdW-DF2's values are less sure, since the program warned of the layer alone (density in vacuum)."]}, "reactions": [{"sort": "scission of its Ru–O bond", "equation": "RuO₄ → RuO₃* + O*", "outcome": "DFT converged a saddle. On the way in between the inhibitors, the potential found no hump that lay above both its own top of the reaction and a level 1.1 eV under the gas. That top lies below the bound precursor, so no barrier from there was found.", "doubts": ["Some of these results are doubtful; see the notes after them."], "values": [{"quantity": "energy of the saddle, from the layer and the gas apart", "eV": {"r²SCAN+rVV10": -6.11, "optB88-vdW": -5.43, "rev-vdW-DF2": -5.01}, "agreement": "The slab's 3 methods with dispersion agree on the sign, and span 1.10 eV, or 18% of r²SCAN+rVV10's value."}, {"quantity": "that top less the same reaction's on the clean face, each from its own reactants apart, in its own cell and at its own best site, which needn't be the same one", "eV": {"r²SCAN+rVV10": 0.88, "optB88-vdW": 0.64, "rev-vdW-DF2": 0.61}, "agreement": "The slab's 3 methods with dispersion agree on the sign, and span 0.27 eV, or 31% of r²SCAN+rVV10's value."}, {"quantity": "reaction energy with all the products on the surface, from the layer and the gas apart", "eV": {"r²SCAN+rVV10": -6.76, "optB88-vdW": -6.01, "rev-vdW-DF2": -5.59}, "agreement": "The slab's 3 methods with dispersion agree on the sign, and span 1.17 eV, or 17% of r²SCAN+rVV10's value."}], "notes": ["rev-vdW-DF2's values are less sure, since the program warned of the layer alone (density in vacuum)."], "states": [{"state": "the reaction's top", "energy_eV": -6.11, "lengths_Å": {"Ru209–O211": 2.81, "O211–Ti140": 1.69}, "height_of_its_Ru_above_the_undisturbed_layer's_highest_heavy_atom_Å": -2.3, "bonded_neighbours_Å": {"Ti140": "O211 1.69, N146 2.09, N145 2.18, N158 2.30, N142 2.33", "Ru209": "O212 1.70, O210 2.00, O213 2.17, C189 2.06, N158 2.27", "O211": "Ti140 1.69"}, "bader_charges_e": {"Ti140": 1.96, "Ru209": 1.33, "O211": -0.97}, "moments_muB": {"cell": 0.9, "Ti140": -0.03, "Ru209": 0.49, "O211": 0.03}, "work_function_eV": 4.21, "dipole_e_Å": -1.71}, {"state": "the products on the surface", "energy_eV": -6.76, "lengths_Å": {"Ru209–O211": 3.3, "O211–Ti140": 2.09}, "height_of_its_Ru_above_the_undisturbed_layer's_highest_heavy_atom_Å": -2.4, "bonded_neighbours_Å": {"Ti140": "N146 2.06, N145 2.17, N158 2.22, N142 2.28, N120 2.42, O211 2.09", "Ru209": "O212 1.70, O210 2.05, O213 2.14, C189 2.09, N158 2.19", "O211": "Ti133 1.76, Ti140 2.09"}, "bader_charges_e": {"Ti140": 1.93, "Ru209": 1.25, "O211": -1.02}, "moments_muB": {"cell": 0.81, "Ti140": -0.05, "Ru209": 0.48, "O211": 0.0}, "work_function_eV": 4.1, "dipole_e_Å": -1.6}], "notes_on_the_results": {"doubts": ["Its saddle wasn't followed down to the reactants and the products.", "Bonds that the equation doesn't show have changed in the reaction's top (Ru209–O213 parted), and its energy includes that.", "Bonds that the equation doesn't show have changed in the products on the surface (Ru209–O210 and Ru209–O213 parted), and its energy includes that."]}}, {"sort": "the reaction of a pose as DFT relaxed it", "equation": "RuO₄ → its products* (Ru–O parted)", "outcome": "A pose that the learned potential had reached from the gas, with springs keeping the precursor whole, reacted as DFT relaxed it. No barrier before that pose was searched for.", "doubts": ["Some of these results are doubtful; see the notes after them."], "values": [{"quantity": "reaction energy with all the products on the surface, from the layer and the gas apart", "eV": {"r²SCAN+rVV10": -7.16, "optB88-vdW": -6.31, "rev-vdW-DF2": -5.91}, "agreement": "The slab's 3 methods with dispersion agree on the sign, and span 1.25 eV, or 17% of r²SCAN+rVV10's value."}], "notes": ["rev-vdW-DF2's values are less sure, since the program warned of the layer alone (density in vacuum)."], "states": [{"state": "the products on the surface", "energy_eV": -7.16, "height_of_its_Ru_above_the_undisturbed_layer's_highest_heavy_atom_Å": -2.2, "bonded_neighbours_Å": {"Ru209": "O212 1.72, O211 2.00, O210 2.03, O213 2.13, C189 2.06, N158 2.38"}, "bader_charges_e": {"Ru209": 1.65}, "moments_muB": {"cell": 1.58, "Ru209": 0.86}, "work_function_eV": 4.22, "dipole_e_Å": -1.72}], "positions_Å": {"the products on the surface": "Ti123 12.05 9.40 12.68; Ti137 9.32 8.02 12.73; Ti140 10.70 5.26 12.64; N158 11.38 7.33 12.35; C189 13.50 6.57 14.76; Ru209 11.54 7.22 14.72; O210 12.09 9.14 14.38; O211 10.88 5.36 14.36; O212 11.45 7.27 16.44; O213 9.56 7.93 14.39"}, "notes_on_the_results": {"doubts": ["Bonds that the equation doesn't show have changed in the products on the surface (Ti124–S196 parted), and its energy includes that."]}}], "not_searched": ["No further reaction was searched, since in the learned potential the precursor reacts freely with the face itself."], "note_on_the_rates": "The bound precursor hardly leaves at these temperatures, so its metal is taken up however slowly it then reacts.", "rates": {"celsius": [150, 250, 350], "gas_pressure_Pa": 10, "log10_collisions_with_a_site_per_second": [4.3, 4.3, 4.2], "the_whole_molecule": {"vibrations": "estimated", "entropy_of_adsorption_J_per_mol_K_at_250_C_and_1_bar": -187, "desorption": {"log10_prefactor_per_second_at_250_C": 17.8, "arrhenius_activation_energy_eV_at_250_C": {"r²SCAN+rVV10": 4.83, "rev-vdW-DF2": 3.97, "optB88-vdW": 4.36}, "log10_rate_constant_per_second": {"r²SCAN+rVV10": [-39.8, -28.8, -21.3], "rev-vdW-DF2": [-29.5, -20.4, -14.3], "optB88-vdW": [-34.2, -24.3, -17.5], "spread": [10.3, 8.4, 7.0]}}, "log10_share_of_sites_taken_if_it_did_not_react": {"r²SCAN+rVV10": [0.0, 0.0, 0.0], "rev-vdW-DF2": [0.0, 0.0, 0.0], "optB88-vdW": [0.0, 0.0, 0.0], "spread": [0.0, 0.0, 0.0]}}, "reactions": [{"equation": "RuO₄ → RuO₃* + O*", "vibrations": "from the clean face and estimated", "over_its_transition_state_from_the_bound_molecule": {"log10_rate_constant_per_second": {"r²SCAN+rVV10": ["at once", "at once", "at once"], "rev-vdW-DF2": ["at once", "at once", "at once"], "optB88-vdW": ["at once", "at once", "at once"]}}, "log10_reverse_rate_constant_per_second": {"r²SCAN+rVV10": [4.6, 6.0, 7.0], "rev-vdW-DF2": [5.5, 6.8, 7.7], "optB88-vdW": [5.5, 6.8, 7.7], "spread": [0.9, 0.8, 0.7]}, "log10_chance_that_a_colliding_molecule_reacts_before_it_leaves": {"r²SCAN+rVV10": [0.0, 0.0, 0.0], "rev-vdW-DF2": [0.0, 0.0, 0.0], "optB88-vdW": [0.0, 0.0, 0.0], "spread": [0.0, 0.0, 0.0]}, "log10_rate_per_site_per_second_if_it_were_the_only_reaction": {"r²SCAN+rVV10": [4.3, 4.3, 4.2], "rev-vdW-DF2": [4.3, 4.3, 4.2], "optB88-vdW": [4.3, 4.3, 4.2], "spread": [0.0, 0.0, 0.0]}}, {"equation": "RuO₄ → its products* (Ru–O parted)", "note": "No barrier was found on the path to its product, so its rate is an upper limit.", "vibrations": "estimated", "log10_chance_that_a_colliding_molecule_reacts_before_it_leaves": {"r²SCAN+rVV10": [0.0, 0.0, 0.0], "rev-vdW-DF2": [0.0, 0.0, 0.0], "optB88-vdW": [0.0, 0.0, 0.0], "spread": [0.0, 0.0, 0.0]}, "log10_rate_per_site_per_second_if_it_were_the_only_reaction": {"r²SCAN+rVV10": [4.3, 4.3, 4.2], "rev-vdW-DF2": [4.3, 4.3, 4.2], "optB88-vdW": [4.3, 4.3, 4.2], "spread": [0.0, 0.0, 0.0]}}]}, "notes_on_the_results": {"doubts": ["The program warned of the electronic state or energy of the layer alone (density in vacuum)."]}}, "run_times": ["annealing of the layer with the learned potential PET-MAD and D3(BJ), 2 runs (208 to 216 atoms): 447 to 828 s each on 16 vCPUs (AMD EPYC).", "search for the precursor's poses on the layer with the learned potential PET-MAD and D3(BJ), 2 runs (213 to 221 atoms): 853 to 1,017 s each on 16 vCPUs (AMD EPYC, Intel Xeon).", "search for the precursor's reaction in the layer with the learned potential PET-MAD and D3(BJ), 2 runs (213 to 221 atoms): 2,514 to 3,597 s each on 16 vCPUs (Intel Xeon).", "r²SCAN+rVV10 relaxation of a molecule in the DFT code, with the learned potential PET-MAD choosing the steps (5 atoms): 27 s on 8 vCPUs (AMD EPYC).", "r²SCAN+rVV10 single point of a molecule in the DFT code, with a search for lower electronic states (5 atoms): 35 s on 8 vCPUs (AMD EPYC).", "r²SCAN+rVV10 relaxation, with the learned potential PET-MAD choosing the steps, 16 runs (208 to 221 atoms): 167 to 3,057 s each on 16 vCPUs (AMD EPYC, Intel Xeon).", "anneals by molecular dynamics, and relaxations with a learned potential, and not DFT, 4 runs (213 to 221 atoms): 161 to 217 s each on one shared H100.", "r²SCAN+rVV10 single point, with a search for lower electronic states, 9 runs (208 to 221 atoms): 1,359 to 3,228 s each on 16 vCPUs (AMD EPYC, Intel Xeon).", "r²SCAN+rVV10 relaxation, with the learned potential PET-MAD choosing the steps, 5 runs (213 to 221 atoms): 478 to 2,408 s each on 32 vCPUs (AMD EPYC, Intel Xeon).", "r²SCAN+rVV10 single point, with a search for lower electronic states, 7 runs (213 to 221 atoms): 461 to 2,038 s each on 32 vCPUs (AMD EPYC, Intel Xeon).", "r²SCAN+rVV10 search for a saddle in the DFT code, with the learned potential PET-MAD choosing the steps, 2 runs (213 to 221 atoms): 1,901 to 2,056 s each on 16 vCPUs (AMD EPYC).", "r²SCAN+rVV10 search for a saddle in the DFT code, with the learned potential PET-MAD choosing the steps, 2 runs (213 to 221 atoms): 1,864 to 3,955 s each on 32 vCPUs (AMD EPYC, Intel Xeon).", "rev-vdW-DF2 single point, with a search for lower electronic states, 2 runs (208 to 216 atoms): 375 to 581 s each on 16 vCPUs (Intel Xeon).", "optB88-vdW single point, with a search for lower electronic states, 2 runs (208 to 216 atoms): 1,039 to 1,341 s each on 16 vCPUs (Intel Xeon).", "rev-vdW-DF2 single point of a molecule in the DFT code, with a search for lower electronic states (5 atoms): 14 s on 8 vCPUs (AMD EPYC).", "optB88-vdW single point of a molecule in the DFT code, with a search for lower electronic states (5 atoms): 13 s on 8 vCPUs (AMD EPYC).", "rev-vdW-DF2 single point, with a search for lower electronic states, 7 runs (213 to 221 atoms): 366 to 1,361 s each on 32 vCPUs (AMD EPYC, Intel Xeon).", "optB88-vdW single point, with a search for lower electronic states, 7 runs (213 to 221 atoms): 265 to 1,518 s each on 32 vCPUs (AMD EPYC, Intel Xeon)."]}